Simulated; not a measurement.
{"formula": "Sr2CeZrO6", "space_group": "P2_1/c", "property": "electric field gradients and quadrupole couplings", "method": {"name": "r²SCAN", "program": "dft", "known_error": "In our tests on 74 crystals, 83 quadrupole couplings of various elements lay typically 10% from the measured ones, and within 25% four times in five, though small ones can be far off."}, "notes": ["The gradients are for atoms at rest. Vzz is the tensor's principal value of largest size. A coupling is the size of eQVzz/h, for the isotope's tabulated quadrupole moment Q (Stone, IAEA, INDC(NDS)-0833, 2021). A site's number counts its element's sites in the structure's order.", "Spin–orbit coupling is left out, which can move the gradients at and beside Ce. In our tests it moved some heavy elements' by next to nothing, and Bi's in Bi₂Se₃ by over half.", "The remaining notes are on the crystal's structure and ground state.", "The gap in r²SCAN is typically 20 to 30% too narrow, by our tests."], "values": {"sites": {"Sr": {"Vzz_1e21_V_per_m2": -5.18, "asymmetry": 0.11, "isotope": "87Sr", "quadrupole_coupling_size_MHz": 38.2, "highest_NQR_line_MHz": 6.37}, "Ce": {"Vzz_1e21_V_per_m2": 4.29, "asymmetry": 0.08}, "Zr": {"Vzz_1e21_V_per_m2": 1.86, "asymmetry": 0.57, "isotope": "91Zr", "quadrupole_coupling_size_MHz": 7.93, "highest_NQR_line_MHz": 2.25}, "O1": {"Vzz_1e21_V_per_m2": 0.6, "asymmetry": 0.76, "Vzz_axis": "at 85° to its shortest bond (to Zr)", "isotope": "17O", "quadrupole_coupling_size_MHz": 0.374, "highest_NQR_line_MHz": 0.103}, "O2": {"Vzz_1e21_V_per_m2": 1.33, "asymmetry": 0.37, "Vzz_axis": "at 87° to its shortest bond (to Zr)", "isotope": "17O", "quadrupole_coupling_size_MHz": 0.82, "highest_NQR_line_MHz": 0.24}, "O3": {"Vzz_1e21_V_per_m2": 1.28, "asymmetry": 0.13, "Vzz_axis": "at 87° to its shortest bond (to Zr)", "isotope": "17O", "quadrupole_coupling_size_MHz": 0.79, "highest_NQR_line_MHz": 0.236}}}, "structure": {"cell": {"a": 5.901, "b": 6.015, "c": 10.251, "beta": 124.98}, "sites": [["Sr", "4e", 0.2606, 0.0423, 0.7496], ["Ce", "2a", 0, 0, 0], ["Zr", "2d", 0.5, 0, 0.5], ["O", "4e", 0.165, 0.0329, 0.2587], ["O", "4e", 0.2636, 0.6993, 0.0488], ["O", "4e", 0.3543, 0.2146, 0.0515]], "relaxed_in": "r²SCAN", "starting_structure": "a calculated one from the Alexandria database"}, "ground_state": {"method": "r²SCAN", "program": "dft", "energy_above_hull_meV_per_atom": 23, "magnetic_order": "none"}, "notes_on_the_results": {"notes": ["By Löwdin's projections, O1's p orbital along the axis of Vzz holds 1.66 electrons, and the two across it 1.64 each on average; O2's p orbital along the axis of Vzz holds 1.65 electrons, and the two across it 1.64 each on average; O3's p orbital along the axis of Vzz holds 1.65 electrons, and the two across it 1.64 each on average. These counts move charge from anions to cations, so they compare only between sites with like neighbours, and to about 0.03 electron. In our tests an imbalance of under 0.2 electron followed the gradient poorly."]}, "run_times": {"this_property": ["r²SCAN single point with electric field gradients (20 atoms, 140 k-points): 11 s on 16 vCPUs (AMD EPYC).", "r²SCAN single point (20 atoms, 140 k-points): 16 s on 16 vCPUs (Intel Xeon).", "Together these used 7.2 vCPU-minutes."]}}